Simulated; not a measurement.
{"formula": "CrMn2Rh9", "space_group": "P4/mmm", "property": "Bader charges", "method": {"name": "r²SCAN, with Bader's analysis of the density", "program": "our DFT code", "known_error": "In our tests on over 100 crystals, our DFT code's and VASP's mean charges of an element differed by 0.01 e in the median, and by about 0.3 e at most, in perchlorates, where our DFT code's match a calculation with all the electrons."}, "notes": ["A Bader charge is not an oxidation state: in a salt it's usually smaller, and in an alloy it also counts how the atoms share the space.", "Our own script averages the atoms' charges, and gives any maximum of the density on a bond between two like atoms of a non-metal or metalloid to those atoms.", "Electrons between the atoms, as in an electride, count as an atom's unless the density has a maximum there.", "The remaining notes are on the crystal's structure and ground state.", "r²SCAN puts the magnetic metals Cr, Fe and Co too low in energy beside many of their compounds, so one that has been made can seem unstable, most of all where that element is among its competing phases.", "r²SCAN can give a metal moments that are too large, or that the real one lacks, and can choose the wrong order."], "caution": "The crystal's structure or ground state is in some doubt; see the notes after the results.", "structure": {"cell": {"a": 3.787, "c": 11.418}, "sites": [["Cr", "1a", 0, 0, 0], ["Mn", "2g", 0, 0, 0.3331], ["Rh", "1c", 0.5, 0.5, 0], ["Rh", "2e", 0, 0.5, 0.5], ["Rh", "2h", 0.5, 0.5, 0.3324], ["Rh", "4i", 0, 0.5, 0.1635]], "relaxed_in": "r²SCAN", "starting_structure": "a calculated one from the Alexandria database"}, "values": {"mean_charges_e": {"Cr": 1.04, "Mn": 0.91, "Rh": -0.32}, "mean_basin_volumes_Å3": {"Cr": 9.4, "Mn": 9.9, "Rh": 15.0}}, "ground_state": {"method": "r²SCAN", "program": "our DFT code", "energy_above_hull_meV_per_atom": 5, "magnetic_order": "ferrimagnetic", "kind_of_order_is_decided_in_this_method": false}, "notes_on_the_results": {"notes": ["The remaining notes are on the crystal's structure and ground state.", "The magnetic order is undecided, since most of the net moment is that of Cr spins, alone or in chains or layers, on which the other spins' couplings largely cancel, and no order was obtained that differs only in that these alternate.", "In its magnetic order, a distortion shifts atoms by up to 0.03 Å, which is averaged out in the structure that is given."]}, "run_times": {"this_property": ["Our DFT code, r²SCAN single point with Bader charges (12 atoms, 588 k-points, spin-polarised): 74 s on 16 vCPUs (AMD EPYC)."]}}